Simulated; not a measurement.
{"formula": "ZnAl8", "space_group": "I4/mmm", "property": "Bader charges", "method": {"name": "r²SCAN, with Bader's analysis of the density", "program": "our DFT code", "known_error": "In our tests on over 100 crystals, our DFT code's and VASP's mean charges of an element differed by 0.01 e in the median, and by about 0.3 e at most, in perchlorates, where our DFT code's match a calculation with all the electrons."}, "notes": ["A Bader charge is not an oxidation state: in a salt it's usually smaller, and in an alloy it also counts how the atoms share the space.", "Our own script averages the atoms' charges, and gives any maximum of the density on a bond between two like atoms of a non-metal or metalloid to those atoms.", "Electrons between the atoms, as in an electride, count as an atom's unless the density has a maximum there."], "values": {"mean_charges_e": {"Zn": -0.61, "Al": 0.08}, "mean_basin_volumes_Å3": {"Zn": 17.3, "Al": 15.6}}, "structure": {"cell": {"a": 8.452, "c": 3.975}, "sites": [["Zn", "2a", 0, 0, 0], ["Al", "8h", 0.3341, 0.3341, 0], ["Al", "8i", 0.3324, 0, 0]], "relaxed_in": "r²SCAN", "starting_structure": "a calculated one from the Alexandria database"}, "ground_state": {"method": "r²SCAN", "program": "our DFT code", "energy_above_hull_meV_per_atom": 19, "magnetic_order": "none"}, "run_times": {"this_property": ["Our DFT code, r²SCAN single point with Bader charges (9 atoms, 648 k-points): 14 s on 4 vCPUs (AMD EPYC)."]}}